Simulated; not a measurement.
{"formula": "Y3Mg3Co", "space_group": "Fd-3m", "property": "Bader charges", "method": {"name": "r²SCAN, with Bader's analysis of the density", "program": "our DFT code", "known_error": "In our tests on over 100 crystals, our DFT code's and VASP's mean charges of an element differed by 0.01 e in the median, and by about 0.3 e at most, in perchlorates, where our DFT code's match a calculation with all the electrons."}, "notes": ["Sites are numbered by element in the order of the structure's list, and are given only where an element's atoms differ by 0.05 e or more.", "A Bader charge is not an oxidation state: in a salt it's usually smaller, and in an alloy it also counts how the atoms share the space.", "Our own script averages the atoms' charges, and gives any maximum of the density on a bond between two like atoms of a non-metal or metalloid to those atoms.", "Electrons between the atoms, as in an electride, count as an atom's unless the density has a maximum there.", "The remaining notes are on the crystal's structure and ground state.", "r²SCAN puts the magnetic metals Cr, Fe and Co too low in energy beside many of their compounds, so one that has been made can seem unstable, most of all where that element is among its competing phases."], "structure": {"origin_choice": 2, "cell": {"a": 14.173}, "sites": [["Y", "48f", 0.4312, 0.125, 0.125], ["Mg", "16c", 0, 0, 0], ["Mg", "32e", 0.2046, 0.2046, 0.2046], ["Co", "16d", 0.5, 0.5, 0.5]], "relaxed_in": "r²SCAN", "starting_structure": "a calculated one from the Alexandria database"}, "values": {"mean_charges_e": {"Y": 1.31, "Mg": -0.48, "Co": -2.49}, "charges_of_unlike_sites_e": {"Mg1": -1.04, "Mg2": -0.21}, "mean_basin_volumes_Å3": {"Y": 20.6, "Mg": 27.4, "Co": 33.8}}, "ground_state": {"method": "r²SCAN", "program": "our DFT code", "energy_above_hull_meV_per_atom": 43, "magnetic_order": "none"}, "run_times": {"this_property": ["Our DFT code, r²SCAN single point with Bader charges (28 atoms, 5×5×5 k-mesh): 18 s on 16 vCPUs (AMD EPYC)."]}}